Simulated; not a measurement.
{"formula": "MgSnO3", "space_group": "R-3", "property": "dielectric response", "method": {"name": "r²SCAN perturbation theory, at 0 K", "program": "dft", "known_error": "In our tests against measurements, in r²SCAN, electronic permittivities of main-group and closed-shell compounds were typically 4% too high (65 crystals), and static ones under 20 were 4% off (85, mostly measured at room temperature)."}, "notes": ["The indices and the reflectance, at normal incidence, hold well below the gap and above the vibrations, and the polarisability is by Clausius and Mossotti's relation. A single permittivity is a mean over directions, and the single index and the reflectance follow from the mean electronic permittivity. The principal indices are listed lowest first, and the birefringence is their spread.", "Tensors have x along a and y in the plane of a and b, and a Born tensor is that of the atom at its site's listed position, with a row for each direction of the field.", "The listed frequencies are harmonic, at Γ and transverse, with each degenerate set given once. Stability away from Γ wasn't calculated.", "The values leave out spin–orbit coupling.", "The remaining notes are on the crystal's structure and ground state.", "The gap in r²SCAN is typically 20 to 30% too narrow, by our tests."], "structure": {"cell": {"a": 5.265, "c": 14.102}, "sites": [["Mg", "6c", 0, 0, 0.1435], ["Sn", "6c", 0, 0, 0.3523], ["O", "18f", 0.0056, 0.3031, 0.2512]], "relaxed_in": "r²SCAN", "starting_structure": "a calculated one from the Materials Project"}, "values": {"static_permittivity": 9.94, "electronic_permittivity": 3.57, "ionic_permittivity": 6.37, "refractive_index": 1.89, "principal_refractive_indices": [1.829, 1.918, 1.918], "birefringence": 0.089, "reflectance_below_the_gap": 0.095, "electronic_polarisability_Å3_per_formula_unit": 6.21, "static_permittivity_tensor": [[9.7, 0, 0], [0, 9.7, 0], [0, 0, 10.4]], "electronic_permittivity_tensor": [[3.68, 0, 0], [0, 3.68, 0], [0, 0, 3.34]], "born_charges_e": [{"site": "Mg", "mean": 2.22, "tensor": [[2.11, 0.06, 0], [-0.06, 2.11, 0], [0, 0, 2.44]]}, {"site": "Sn", "mean": 3.79, "tensor": [[4.1, 0.02, 0], [-0.02, 4.1, 0], [0, 0, 3.17]]}, {"site": "O", "mean": -2.0, "tensor": [[-1.79, 0.01, -0.22], [0.06, -2.35, -0.03], [-0.33, -0.12, -1.87]]}], "infrared_active_frequencies_cm-1": [257, 295, 344, 375, 475, 490, 541, 613], "permittivity_that_each_adds": [0.05, 1.78, 2.39, 0.03, 1.17, 0.53, 0.4, 0.02], "other_optical_frequencies_cm-1": [160, 251, 279, 297, 345, 399, 438, 553, 633, 640], "highest_polar_longitudinal_frequency_cm-1": 693}, "measured": ["Measured on MgSnO3 (phase not stated): static permittivity 33 (ceramic, 293 K, at 1 MHz)."], "ground_state": {"method": "r²SCAN", "program": "dft", "energy_above_hull_meV_per_atom": 9, "magnetic_order": "none"}, "notes_on_the_results": {"notes": ["Of the 6.37 that the ions add to the mean permittivity, 2.39 comes from the vibration at 344 cm⁻¹ (kinetic energy 74% O and 24% Mg), 1.78 from that at 295 cm⁻¹ (69% O and 29% Mg) and 1.17 from that at 475 cm⁻¹ (90% O). The polar vibrations' mean frequency, weighted by what each adds and taken over inverse squares, is 357 cm⁻¹.", "The lowest optical vibration's kinetic energy is 92% Sn, and the highest one's 99% O.", "The structure's symmetry forbids piezoelectricity."]}, "run_times": {"this_property": ["r²SCAN DFPT Γ-point phonons, permittivity and Born charges with their ground state (10 atoms, 98 k-points, further k-points of its own for the field's response): 9 s on 16 vCPUs (AMD EPYC)."]}}